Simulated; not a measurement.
{"formula": "GdDyO2(OH)2", "space_group": "Pm", "property": "relaxed structure and formation energy", "method": {"name": "r²SCAN", "program": "our DFT code", "known_error": "On compounds of trivalent lanthanides with 4f in the core in our tests, it missed measured volumes by 1.5% and five formation enthalpies by 0.1 eV per atom on average. Its competing phases and elements may have used any of our builds. Put on one zero, their energies agreed within 0.13 meV per atom in nine of ten, but about one magnetic run in fifty ended in another state."}, "notes": ["A learned potential took the relaxation's first steps, and DFT finished it. No distortion of lower symmetry was looked for, except any that an order of spins or orbitals brings, so the crystal may be unstable against one.", "The hull is built from a list of measured and predicted phases of these elements, in the same method. Most of those were relaxed by a learned potential and then loosely by DFT, which in a few left the potential's cell as it was.", "The formation energy leaves out zero-point energy, which matters with so much hydrogen.", "A label such as O1 counts that element's sites, in the structure's order.", "Our list of phases has no other structure of this formula, so none was compared.", "Dy is calculated as trivalent, with its 4f electrons held in the core, so their moment and levels are left out. Its PAW file is pslibrary's, regenerated with an added f projector that was set by agreement with VASP.", "Holding 4f in the core leaves false steps in formation energy from one lanthanide to the next. In our tests against measurement, and relative to La₂O₃, the sesquioxides in plain r²SCAN are bound too weakly by 0.4 eV for each Pr, 0.25 for Nd and 0.1 for Sm, and too strongly by up to 0.1 for Tb to Er and 0.2 for Tm. Gd's and Lu's, with 4f in the valence, are 0.15 and 0.2 too weak on that scale. The steps are smaller in alloys. The energy above the hull mostly cancels these steps. A frozen 4f shell overstates the lanthanides' contraction. In our r²SCAN tests against measured cells, insulators' volumes were typically 2% too large with Pr or Nd and 1 to 2% too small with Dy to Tm, against 0.5% too large with Y, La or Lu.", "Its gap is called direct or indirect in the zone of the magnetic cell, which is twice as large as the crystal's primitive cell and folds its bands.", "The gap in r²SCAN is usually too narrow, but the 4f levels that are left out, above all Pr's and Tb's, can really lie inside a wide gap, and make the real one narrower still.", "r²SCAN can choose the wrong magnetic order, or give one to a crystal that really has none."], "structure": {"cell": {"a": 4.317, "b": 3.67, "c": 6.021, "beta": 108.86}, "sites": [["Gd", "1a", 0, 0, 0], ["Dy", "1b", 0.3342, 0.5, 0.6205], ["O", "1a", 0.4225, 0, 0.3771], ["O", "1a", 0.4298, 0, 0.8547], ["O", "1b", 0.8997, 0.5, 0.7576], ["O", "1b", 0.9184, 0.5, 0.2541], ["H", "1a", 0.6529, 0, 0.3975], ["H", "1b", 0.6917, 0.5, 0.2449]], "relaxed_in": "r²SCAN", "before_relaxation": {"source": "a calculated one from the Open Quantum Materials Database", "space_group": "Pm", "cell": {"a": 4.305, "b": 3.62, "c": 5.962, "beta": 109.46}, "sites": [["Gd", "1a", 0, 0, 0], ["Dy", "1b", 0.3285, 0.5, 0.618], ["O", "1a", 0.4204, 0, 0.3763], ["O", "1a", 0.4299, 0, 0.8587], ["O", "1b", 0.8954, 0.5, 0.7537], ["O", "1b", 0.9107, 0.5, 0.2486], ["H", "1a", 0.6558, 0, 0.404], ["H", "1b", 0.6749, 0.5, 0.2229]]}}, "values": {"formation_energy_eV_per_atom": -2.838, "energy_above_hull_meV_per_atom": 2, "band_gap_eV": 4.47, "gap_is_direct": false, "least_direct_gap_eV": 4.54, "density_g_per_cm3": 7.1, "volume_Å3_per_atom": 11.28, "magnetic_order_without_the_4f_moments_of_Dy": "antiferromagnetic", "kind_of_order_is_decided_in_this_method": true, "net_moment_without_the_4f_moments_of_Dy_μB_per_formula_unit": 0.0, "dimensions_of_bonding": 3, "is_polar": true, "nearest_neighbours_Å": {"O–H": 0.96, "Dy–O": 2.27, "Gd–O": 2.29}, "neighbours": {"Gd": "7 O at 2.29 to 2.49 Å", "Dy": "7 O at 2.27 to 2.45 Å", "O1": "1 H at 0.96 Å, 1 Gd at 2.41 Å and 2 Dy at 2.45 Å", "O2": "2 Dy at 2.27 Å and 2 Gd at 2.29 and 2.33 Å", "O3": "2 Dy at 2.28 and 2.31 Å and 2 Gd at 2.30 Å", "O4": "1 H at 0.96 Å, 1 Dy at 2.35 Å and 2 Gd at 2.49 Å", "H1 and H2": "1 O at 0.96 Å, facing 2 O at 2.44 to 2.46 Å (O–H···O 122 to 124°)"}, "shortest_distances_of_other_pairs_Å": {"Gd–Dy": 3.55, "Gd–Gd": 3.67, "Dy–Dy": 3.67}, "lowest_mixture_of_other_formulas": [{"formula": "DyO(OH)", "space_group": "P2_1/m", "share_of_atoms": 0.5, "formation_energy_eV_per_atom": -2.897, "structure_is_by_analogy": true}, {"formula": "GdO(OH)", "space_group": "P2_1/m", "share_of_atoms": 0.5, "formation_energy_eV_per_atom": -2.782, "structure_is_from": "the Materials Project"}], "energy_above_that_mixture_meV_per_atom": 2}, "notes_on_the_results": {"notes": ["Through its 7 O, Gd shares edges with 2 Gd and 6 Dy, and corners with 2 Gd. Through its 7 O, Dy shares edges with 6 Gd and 2 Dy, and corners with 2 Dy.", "The formation energy is relative to ferromagnetic hcp Gd, hcp Dy (taken without spin, though weak 5d moments would lower that metal by about 20 meV per atom in r²SCAN with 4f frozen), O₂ molecules and H₂ molecules."]}, "run_times": {"relaxation_and_ground_state": ["The learned potential PET-OMat, first guess at the structure, which DFT may not use (8 atoms): 10 s on 4 vCPUs (AMD EPYC).", "Our DFT code, r²SCAN single point, 16 runs (spin-polarised): from 4 s (8 atoms, 80 k-points, light settings) to 14 s (8 atoms, 420 k-points) on 4 vCPUs (AMD EPYC), summing to 93 s.", "Our DFT code, r²SCAN single point, 3 runs (spin-polarised): from 6 s (32 atoms, 24 k-points, light settings) to 17 s (16 atoms, 243 k-points) on 16 vCPUs, summing to 36 s.", "Our DFT code, r²SCAN relaxation (8 atoms, 96 k-points, spin-polarised, 6 steps): 10 s on 4 vCPUs (AMD EPYC).", "Our DFT code, r²SCAN single point with band energies, 2 runs (16 atoms, 243 k-points, spin-polarised): 27 s (bands at 105 k-points) and 36 s (bands at 21 k-points) on 16 vCPUs (Intel Xeon).", "Together these used 34 vCPU-minutes."]}}